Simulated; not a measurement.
{"formula": "YRuSi2", "space_group": "P2_1/m", "property": "Mössbauer parameters", "of": {"nucleus": "99Ru"}, "method": {"name": "r²SCAN", "program": "dft", "known_error": "In our tests its isomer shifts missed 11 measured ones by 0.06 mm/s on average, of a range of 1.9."}, "notes": ["The parameters are for atoms at rest. Velocities are for the γ ray of 89.4 keV. The coupling is eQVzz, for the excited level's tabulated quadrupole moment Q of +231 mb (Stone, IAEA, INDC(NDS)-0833, 2021).", "The isomer shift is against Ru metal, from the density at the nucleus by a straight line that is fitted to the measured shifts of 11 sites. Four of those are complex ions, which we calculated in salts of our own choice. We haven't compared this nucleus's calculated couplings with measured ones."], "structure": {"cell": {"a": 4.412, "b": 4.004, "c": 8.159, "beta": 101.67}, "sites": [["Y", "2e", 0.0834, 0.25, 0.2017], ["Ru", "2e", 0.3832, 0.25, 0.6148], ["Si", "2e", 0.4663, 0.25, 0.909], ["Si", "2e", 0.8354, 0.25, 0.5093]], "relaxed_in": "r²SCAN", "starting_structure": "a calculated one, made by putting other elements into a structure from the Materials Project or the Crystallography Open Database and relaxing it with the learned potential PET-OMat"}, "values": {"sites": {"Ru": {"isomer_shift_mm_per_s": -0.23, "quadrupole_coupling_mm_per_s": -0.27, "Vzz_1e21_V_per_m2": -3.49, "asymmetry": 0.54, "Vzz_axis": "at 61° to its shortest bond (to Si)"}}}, "ground_state": {"method": "r²SCAN", "program": "dft", "energy_above_hull_meV_per_atom": 0, "magnetic_order": "none"}, "notes_on_the_results": {"notes": ["By Löwdin's projections, Ru's d orbitals hold 7.60 electrons, and dxy + dx²−y² − (dxz + dyz)/2 − dz² is +0.02, with z along the axis of Vzz. These counts move charge from anions to cations, so they compare only between sites with like neighbours, and to about 0.03 electron. A positive imbalance makes Vzz more positive, but uneven p orbitals, which aren't counted, often outweigh it."]}, "run_times": {"this_property": ["r²SCAN single point with electric field gradients, 2 runs (8 atoms): 15 s (2,660 k-points) and 15 s (1,440 k-points) on 16 vCPUs (AMD EPYC).", "r²SCAN single point (8 atoms, 600 k-points): 11 s on 16 vCPUs (AMD EPYC).", "Together these used 11 vCPU-minutes."]}}